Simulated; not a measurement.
{"formula": "Mg3ZnO4", "space_group": "Cmmm", "property": "dielectric response", "method": {"name": "r²SCAN perturbation theory, at 0 K", "program": "dft", "known_error": "In our tests against measurements, in r²SCAN, electronic permittivities of main-group and closed-shell compounds were typically 4% too high (65 crystals), and static ones under 20 were 4% off (85, mostly measured at room temperature)."}, "notes": ["The indices and the reflectance, at normal incidence, hold well below the gap and above the vibrations, and the polarisability is by Clausius and Mossotti's relation. A single permittivity is a mean over directions, and the single index and the reflectance follow from the mean electronic permittivity. The principal indices are listed lowest first, and the birefringence is their spread.", "Tensors have x along a and y in the plane of a and b, and a Born tensor is that of the atom at its site's listed position, with a row for each direction of the field. An element's sites are numbered in the structure's order.", "The listed frequencies are harmonic, at Γ and transverse, with each degenerate set given once. Stability away from Γ wasn't calculated.", "The remaining notes are on the crystal's structure and ground state.", "The gap in r²SCAN is typically 20 to 30% too narrow, by our tests."], "structure": {"cell": {"a": 5.965, "b": 8.44, "c": 2.987}, "sites": [["Mg", "2a", 0, 0, 0], ["Mg", "4f", 0.25, 0.25, 0.5], ["Zn", "2b", 0.5, 0, 0], ["O", "4h", 0.2452, 0, 0.5], ["O", "4i", 0, 0.2473, 0]], "relaxed_in": "r²SCAN", "starting_structure": "a calculated one from the Alexandria database"}, "values": {"static_permittivity": 12.3, "electronic_permittivity": 3.35, "ionic_permittivity": 8.98, "refractive_index": 1.83, "principal_refractive_indices": [1.827, 1.83, 1.833], "birefringence": 0.006, "reflectance_below_the_gap": 0.086, "electronic_polarisability_Å3_per_formula_unit": 7.89, "static_permittivity_tensor": [[12.0, 0, 0], [0, 12.2, 0], [0, 0, 12.8]], "electronic_permittivity_tensor": [[3.34, 0, 0], [0, 3.35, 0], [0, 0, 3.36]], "born_charges_e": [{"site": "Mg1", "mean": 2.1, "tensor": [[2.21, 0, 0], [0, 2.1, 0], [0, 0, 2.0]]}, {"site": "Mg2", "mean": 2.0, "tensor": [[1.99, -0.16, 0], [-0.17, 2.01, 0], [0, 0, 2.0]]}, {"site": "Zn", "mean": 2.2, "tensor": [[2.08, 0, 0], [0, 2.19, 0], [0, 0, 2.33]]}, {"site": "O1", "mean": -2.11, "tensor": [[-2.19, 0, 0], [0, -1.94, 0], [0, 0, -2.21]]}, {"site": "O2", "mean": -2.04, "tensor": [[-1.95, 0, 0], [0, -2.21, 0], [0, 0, -1.95]]}], "infrared_active_frequencies_cm-1": [157, 191, 202, 265, 283, 362, 368, 376, 393, 431, 434, 481, 515, 541], "permittivity_that_each_adds": [0.68, 0.6, 0.39, 0.01, 0.04, 1.14, 2.35, 2.41, 1.2, 0.04, 0.0, 0.1, 0.03, 0.0], "other_optical_frequencies_cm-1": [268, 325, 325, 350, 351, 560, 578], "highest_polar_longitudinal_frequency_cm-1": 686}, "ground_state": {"method": "r²SCAN", "program": "dft", "energy_above_hull_meV_per_atom": 24, "magnetic_order": "none"}, "notes_on_the_results": {"notes": ["Of the 8.98 that the ions add to the mean permittivity, 2.41 comes from the vibration at 376 cm⁻¹ (kinetic energy 56% O and 44% Mg), 2.35 from that at 368 cm⁻¹ (59% O and 39% Mg) and 1.20 from that at 393 cm⁻¹ (72% Mg and 26% O). The lowest vibration that adds 0.1 or more is at 157 cm⁻¹ (67% Zn, 21% Mg and 12% O), and adds 0.68. The polar vibrations' mean frequency, weighted by what each adds and taken over inverse squares, is 292 cm⁻¹.", "The lowest optical vibration's kinetic energy is 67% Zn, 21% Mg and 12% O, and the highest one's 100% O.", "The structure's symmetry forbids piezoelectricity."]}, "run_times": {"this_property": ["r²SCAN DFPT Γ-point phonons, permittivity and Born charges with their ground state (8 atoms, 120 k-points, further k-points of its own for the field's response): 10 s on 16 vCPUs (AMD EPYC)."]}}